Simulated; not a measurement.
{"material": "amorphous Zr₅₆Hf₂₃La₁₃Si₈ oxide", "nominal_atomic_percent": {"Hf": 7.84, "La": 4.43, "O": 65.93, "Si": 2.73, "Zr": 19.08}, "how_its_cells_were_made": "The learned potential PET-MAD-S 1.6 cooled 6 melts of about 101 atoms (starting temperature 4000 to 4300 K) at 88 to 94 K/ps, with its pressure corrected to DFT's, to 45% of their starting temperature, and then to 300 K in a few ps. VASP, in r²SCAN+rVV10 without spin, then relaxed each glass's atoms and volume at 0 K. Springs kept the hot anions from pairing. So fast a quench leaves more disorder than a real glass has, and the composition may really crystallise or unmix.", "cells": 6, "density": {"method": "The volume that VASP's r²SCAN+rVV10 gave after the learned potential's quench.", "known_error": "It was 4% from the measured density (root mean square) in 45 oxide glasses and dense films.", "g_per_cm3": 6.23}, "thermal_conductivity": {"method": "Calculated by the harmonic theory of Allen and Feldman, in r²SCAN+rVV10 without spin, by our plane-wave PAW DFT code. That relaxed each cell's atoms again at its volume, to 0.003 eV/Å, and found its force constants by perturbation theory, at 500 eV and Γ. They were interpolated to 4×4×4 wavevectors, with the long-ranged forces of the Born charges. A mode's diffusivity sums its couplings to the others by the heat flux, and we gave that sum's delta function a Gaussian's standard deviation of 1.1 meV, which is four spacings of the lower half of the modes. The modes have Bose–Einstein statistics, and the structure is frozen at every temperature. Anharmonicity, the long free paths of sound waves, any electrons' heat and a film's interfaces are left out.", "known_error": "It usually reads low, and it failed its check on films. For about 55 bulk oxide glasses at room temperature, it gave a median 0.8 of the measured value, and 0.65 to 1.1 for eight in ten. About a quarter of those were measured as diffusivities, which we multiplied by our own heat capacities. For 19 oxide and nitride films the median was 0.8 too, but that range was 0.5 to 1.6, and it predicted the changes between one laboratory's films no better than assuming none. In–Zn and In–Ga–Zn oxides read 0.45 to 0.75, and no oxide of Hf or Zr could be checked. Other temperatures are nearly unchecked, and the cold values can be much lower still, as Si₃N₄'s was at 100 K.", "numerical_tests": "In tests on three to fourteen oxide cells each, other k-points, a higher cutoff or HSE06 moved the value at 300 K by under 2%. Twice the atoms moved Al₂O₃'s by 2%, and SiO₂'s by −1 ± 8%. VASP's force constants, with our own sum, agreed within 3% in two cells.", "at_300_k_w_per_m_k": 0.853, "its_standard_error_over_the_cells": 0.01, "by_cell_at_300_k_w_per_m_k": {"1": 0.872, "2": 0.878, "3": 0.794, "4": 0.882, "5": 0.857, "6": 0.834}, "thermal_diffusivity_at_300_k_mm2_per_s": 0.355, "by_temperature_w_per_m_k": {"100 K": 0.42, "150 K": 0.588, "200 K": 0.709, "250 K": 0.794, "300 K": 0.853, "400 K": 0.926, "500 K": 0.966, "600 K": 0.989}}, "minimum_thermal_conductivity": {"method": "Cahill and Pohl's formula, for comparison, with the speeds of sound from Voigt's averages of VASP's r²SCAN+rVV10 elastic constants. For those a learned potential proposed how the ions follow a strain.", "known_error": "For about 75 oxides and nitrides, the value at 300 K was a median 1.0 times the measured one, and 0.7 to 1.6 for eight in ten. Such cells' Young's moduli average about a fifth under the measured ones, so the speeds are probably a tenth low.", "longitudinal_and_transverse_speeds_km_per_s": [5.37, 2.8], "at_300_k_w_per_m_k": 0.97, "at_high_temperature_w_per_m_k": 1.1}, "thermodynamics": {"method": "Our harmonic sums over the same r²SCAN+rVV10 modes of our DFT code, at constant volume.", "known_error": "They weren't checked against measurements. They leave out anharmonicity, expansion, the glass transition and the configurational entropy.", "heat_capacity_j_per_g_k": {"100 K": 0.158, "150 K": 0.241, "200 K": 0.304, "250 K": 0.351, "300 K": 0.386, "400 K": 0.43, "500 K": 0.455, "600 K": 0.47}, "vibrational_entropy_at_300_k_j_per_k_and_mole_of_atoms": 19.7, "zero_point_energy_mev_per_atom": 68.7}, "vibrations": {"method": "Our sums over the same harmonic r²SCAN+rVV10 modes and Allen–Feldman diffusivities of our DFT code, with the cells pooled. A participation ratio is 1 where all atoms share a mode's energy equally.", "known_error": "They weren't checked against measurements. In four cells of various glasses, VASP's wavenumbers agreed within about 5 cm⁻¹ (root mean square). So small a cell describes the lowest band poorly, and overstates a localised mode's participation ratio.", "columns": ["per cent of the modes", "their mean diffusivity in mm²/s", "per cent of the conductivity at 300 K", "their mean participation ratio at Γ", "per cent of the infrared intensity at Γ, by the Born charges of every cell"], "by_wavenumber_per_cm": {"0 to 100": [8.8, 0.579, 18.8, 0.21, 1.3], "100 to 200": [18.2, 0.412, 26.9, 0.33, 6.3], "200 to 300": [17.0, 0.325, 18.4, 0.4, 16.9], "300 to 400": [15.1, 0.307, 13.8, 0.39, 26.3], "400 to 500": [14.0, 0.299, 10.8, 0.35, 21.3], "500 to 600": [11.6, 0.276, 7.0, 0.32, 14.5], "600 to 700": [6.2, 0.261, 2.8, 0.26, 4.1], "700 to 800": [4.8, 0.196, 1.4, 0.18, 2.8], "800 to 900": [2.0, 0.052, 0.1, 0.05, 1.9], "900 to 1000": [1.6, 0.059, 0.1, 0.04, 3.3], "1000 to 1100": [0.6, 0.048, 0.0, 0.03, 1.3]}}, "dielectric_response": {"method": "Perturbation theory in r²SCAN+rVV10 by our DFT code, on a shifted 2×2×2 mesh, with the ions' part from the harmonic modes at Γ. One soft mode can dominate that part in a cell, so these are medians over every cell.", "known_error": "These weren't themselves checked against measurements. In 356 oxide cells both constants were a median 2% above those of a method in VASP, whose static constant erred by about 25% against measured oxides. That one was 1.6 to 1.8 times too high for five of nine films with much La or Zr, and only 0.4 to 0.6 of the four highest measured constants, those of Nb₂O₅, SrTa₂O₆, LaLuO₃ and a bismuth borate.", "electronic_dielectric_constant": 4.31, "static_dielectric_constant": 22.4, "mean_born_charges_e": {"Hf": 4.93, "La": 4.35, "O": -2.49, "Si": 3.49, "Zr": 5.08}}, "run_times": ["r²SCAN+rVV10 relaxation, perturbation theory with a field and Allen–Feldman sums in our DFT code, 6 runs (100 to 103 atoms): 613 to 744 s each on 16 vCPUs (AMD EPYC)."]}